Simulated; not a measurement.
{"formula": "Ba3W2O9", "space_group": "R-3c", "property": "point defect", "of": {"defect": "V on W's site"}, "method": {"name": "DD-RSH-CAM supercell at one k-point, with the atoms held where r²SCAN left them after a search in PBEsol, and corrected for its size", "program": "Our DFT code for the hybrid's energies, with VASP 6.6.1 for the search and the defect's orbitals, our DFT code for the band gap and the permittivities, and pydefect 0.10.1 for the correction", "known_error": "Only four levels of V to Ni in semiconductors were checked, which were 0.5 eV from measured ones on average and up to 1.2. Those checks against measurement, and any on this hybrid's levels in the notes, took its energies from VASP, and weren't repeated with our DFT code's, which are used here."}, "notes": ["Charges from +3 to −2 were calculated, in a supercell of 56 atoms whose images lie 10.2 Å apart. There, at one mean-value k-point, away from Γ, VASP relaxed 22 defect structures with PBEsol, and then, with r²SCAN, the best at each charge that the defect held. A relaxation stops, often at its first step in the second functional, once it is predicted to gain under 4 meV more in the first or 8 meV in the second, and that gain is counted. One that runs out of steps may have up to 50 meV left. The size correction (after Kumagai and Oba) uses a static permittivity of 17.2 to 18.2 by axis.", "Where V has a partly filled d or f shell, its levels are less sure, since its structures and spins are r²SCAN's, and a hybrid too can misplace such a shell.", "This V has no valence electron left to give once the defect's charge is −1, so at +1 the further holes are on the host's atoms, some of which may have formed a new bond. Only the nearest neighbours are listed, so longer bonds may be left out.", "The remaining notes are on the crystal's structure and ground state.", "In a wide-gap oxide of Ti, V, Nb, Ta, Mo or W, the gap in r²SCAN is typically 0 to 15% below the measured edge of absorption, by our tests."], "caution": "Some of these results are doubtful; see the notes after them.", "values": {"host_band_gap_eV": 6.46, "stable_charges": [1, 0, -1, -2], "further_charges_may_be_stable": true, "transition_levels": [{"charges": "+1/0", "above_valence_band_eV": 2.37, "below_conduction_band_eV": 4.09}, {"charges": "0/-1", "above_valence_band_eV": 2.41, "below_conduction_band_eV": 4.05}, {"charges": "-1/-2", "above_valence_band_eV": 4.39, "below_conduction_band_eV": 2.07}]}, "structure": {"cell": {"a": 10.158, "c": 13.996}, "sites": [["Ba", "18e", 0.3291, 0, 0.25], ["W", "12c", 0, 0, 0.145], ["O", "18e", 0.8549, 0, 0.25], ["O", "36f", -0.0014, 0.1604, 0.0897]], "relaxed_in": "r²SCAN", "starting_structure": "a measured one from the Crystallography Open Database"}, "ground_state": {"method": "r²SCAN", "program": "our DFT code", "energy_above_hull_meV_per_atom": 0, "magnetic_order": "none"}, "notes_on_the_results": {"notes": ["VASP then ran DD-RSH-CAM on five of the defect's structures and on the perfect cell, with the atoms held. Those are the states that were stable in r²SCAN or might become so, and the hybrid hasn't tested any other charge. The valence-band top is the perfect cell's highest level, moved by r²SCAN's step from its k-point to the true top, and the gap of 6.5 eV is DD-RSH-CAM's by our DFT code. These values leave out spin–orbit coupling, which narrows the ground state's gap by 0.05 eV. DD-RSH-CAM's share of exact exchange falls from 100% at short range to 26% at long range, which is the inverse of the crystal's electronic permittivity, and is half way between at 0.3 Å. Where a band edge is made of d levels whose shell isn't full, DD-RSH-CAM's gap can be far too wide: by 1 to 3 eV in the monoxides from MnO to NiO (Liu et al., 2020, J. Phys.: Condens. Matter 32, 015502). In our tests it is 0.7 eV too wide in TiO₂, whose shell is empty, and in LiCoO₂, whose cobalt has no moment, it is 6.5 eV where HSE06 gives 4.2. Our DFT code then ran each of VASP's DD-RSH-CAM supercells again, with its own PAW files, starting from VASP's spins, and sought no other spin. The hybrid's energies and forces, the potentials for its size corrections and the perfect cell's levels are all our DFT code's. VASP's runs give only the shapes and heights of the defect's orbitals, which decide whether a state counts, and the atoms' shares of the spin.", "A charge of +2 isn't counted, since in r²SCAN the last carrier at +2 lies on the host, and is repelled by the defect.", "As the Fermi level rises through the gap, the defect's charge seems to go from +2 to +1, then 0, then −1, then −2. (+2/+1) isn't settled, and came out 1.53 eV above the valence-band top and 4.93 eV below the conduction-band bottom. (+1/0) lies 2.37 eV above the valence-band top and 4.09 eV below the conduction-band bottom. (0/−1) lies 2.41 eV above the valence-band top and 4.05 eV below the conduction-band bottom. (−1/−2) lies 4.39 eV above the valence-band top and 2.07 eV below the conduction-band bottom.", "At a charge of −1, it has 6 O at 1.74 to 2.17 Å, where W had 6 O at 1.81 to 2.08 Å. At a charge of −2, with one unpaired electron and 95% of the atoms' spin on one V, it has 6 O at 1.78 to 2.19 Å, where W had 6 O at 1.81 to 2.08 Å. At a charge of 0, with one unpaired electron and 86% of the atoms' spin on two O, it has 6 O at 1.72 to 2.18 Å, where W had 6 O at 1.81 to 2.08 Å. At a charge of +1, it has 5 O at 1.68 to 1.91 Å, where W had 6 O at 1.81 to 2.08 Å (of which 1 O is now 2.40 Å away), and lies 0.4 Å off the site, and one O atom has moved 0.8 Å off its site. At a charge of +2, with one unpaired electron and 90% of the atoms' spin on two O, it has 6 O at 1.66 to 2.24 Å, where W had 6 O at 1.81 to 2.08 Å, and lies 0.6 Å off the site, and one O atom has moved 0.9 Å off its site.", "At a charge of +2, DD-RSH-CAM leaves a force of 2.9 eV/Å, net of any in the perfect cell, on an atom, so that state might gain up to some tenths of an eV by relaxing.", "The charge 0 is stable by only 0.02 eV, which is within this method's error, so it may not be stable at all. In the study in r²SCAN, the last hole at a charge of +1 is bound hardly more deeply, if at all, than one that traps itself in the perfect crystal, which gains 0.82 eV with its self-interaction avoided. So it may belong or pass to the host, and that charge may not be stable. In the study in r²SCAN, the last electron at a charge of −2 is bound hardly more deeply, if at all, than one that traps itself in the perfect crystal, which gains 0.74 eV with its self-interaction avoided. So it may belong or pass to the host, and that charge may not be stable."]}, "run_times": {"this_property": ["Our DFT code, r²SCAN DFPT permittivity and Born charges with their ground state (28 atoms, 3×3×3 k-mesh, further k-points of its own for the field's response): 15 s on 16 vCPUs (AMD EPYC).", "Our DFT code, RPA@r²SCAN dielectric matrix at one q-point with its ground state (28 atoms, 4 k-points, 1,739 empty bands, 150 eV screening cutoff): 57 s on 16 vCPUs (AMD EPYC).", "Our DFT code, DD-RSH-CAM single point (28 atoms, 3×3×3 k-mesh): 74 s on 16 vCPUs (AMD EPYC).", "Our DFT code, DD-RSH-CAM's screened stand-in single point with band energies (28 atoms, 3×3×3 k-mesh, bands at 2 k-points): 99 s on 16 vCPUs (AMD EPYC).", "Our DFT code, HSE06 single point with band energies (28 atoms, 3×3×3 k-mesh, bands at 2 k-points): 1.7 min on 16 vCPUs (AMD EPYC).", "Our DFT code, r²SCAN single point with band energies (28 atoms, 54 k-points, bands at 4 k-points): 16 s on 4 vCPUs (AMD EPYC).", "Our DFT code, r²SCAN DFPT Γ-point phonons, permittivity and Born charges with their ground state (28 atoms, 3×3×3 k-mesh, further k-points of its own for the field's response): 56 s on 16 vCPUs (AMD EPYC).", "pydefect, finite-size charge corrections, 30 runs: 2 to 7 s each on 4 vCPUs, summing to 74 s.", "Our DFT code, DD-RSH-CAM single point of a supercell, 6 runs (56 atoms, 1 k-point): from 6.1 min to 20 min (spin-polarised) on 4 vCPUs (Intel Xeon), summing to 69 min.", "Its runs, timed or not, include those on the perfect crystal, and the semilocal search for the defect's structures."]}}